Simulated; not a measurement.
{"formula": "Ba3Mg4Zn4", "space_group": "Immm", "property": "orbital make-up of the electronic states", "method": {"name": "r²SCAN, with Löwdin's projections of the states", "program": "our DFT code", "known_error": "In our tests on 61 crystals, our DFT code and VASP agreed within 0.05 eV on a centre and 1 point on a share nine times in ten, but another choice of orbitals often changes a share by 10 to 60% of itself, and typically moves a centre by 0.1 eV, or by 0.3 for an early metal's d and 0.7 for a metal's p."}, "notes": ["Our DFT code projects the states on free atoms' orbitals, made orthogonal by Löwdin's method, and our own script averages over energy, so counts and shares are approximate.", "A shell's centre is the mean energy of the middle 80% of its filled states, over all its element's atoms, and its marks are the means around their 10% and 90% points. Its count includes its share of the bonds, so a formally empty shell has one too.", "In our tests against measurement (in arXiv:1505.05245 and arXiv:2007.11150), r²SCAN put the d states of Zn and Cd 1.6 to 3.2 eV too high.", "Energies are from the Fermi level, and states are counted down to −17 eV. A shell may have gaps between its marks, so its centre is a mean and needn't be a level. Weight in a distant band can pull a mark far out, and the centre too.", "Densities of states are of both spins, and are converged to about 5%, except beside narrow peaks and in dips. Those at the Fermi level are averaged over about 0.1 eV, so beside a steep edge they take in its tail.", "The empty d shell of Ba is projected on for the shares, and not for the counts.", "The d shell of Ba is wide enough to take in part of the neighbours' states, so its weight at the Fermi level can be too high.", "These states are calculated without spin–orbit coupling, which would split Ba 5p."], "caution": "Some of these results are doubtful; see the notes after them.", "values": {"filled_shells": {"Ba 5p": {"electrons_per_atom": 6.0, "centre_eV": -14.02, "lower_mark_eV": -14.3, "upper_mark_eV": -13.8}, "Zn 3d": {"electrons_per_atom": 10.0, "centre_eV": -7.33, "lower_mark_eV": -7.4, "upper_mark_eV": -7.3}}, "states_at_the_fermi_level_per_eV_per_atom": 0.72, "mean_states_per_eV_per_atom_in_ranges_from_the_fermi_level": {"−1.5 to 0 eV": 0.53, "−0.3 to 0 eV": 0.73, "0 to 0.3 eV": 0.78, "0 to 1.5 eV": 0.6}, "shares_at_the_fermi_level_percent": {"Ba 5d": 47, "the rest": 52}, "states_at_the_fermi_level_per_eV_per_atom_of_its_element": {"Ba 5d": 1.25, "Zn 3d": 0.004}}, "structure": {"cell": {"a": 4.681, "b": 8.369, "c": 15.92}, "sites": [["Ba", "2a", 0, 0, 0], ["Ba", "4j", 0.5, 0, 0.3803], ["Mg", "8l", 0, 0.3124, 0.3208], ["Zn", "4h", 0, 0.185, 0.5], ["Zn", "4i", 0, 0, 0.2238]], "relaxed_in": "r²SCAN", "starting_structure": "a calculated one from the Alexandria database"}, "ground_state": {"method": "r²SCAN", "program": "our DFT code", "energy_above_hull_meV_per_atom": 56, "magnetic_order": "none"}, "notes_on_the_results": {"notes": ["Within 1.5 eV of the Fermi level the density of states, per eV and atom and averaged over about 0.1 eV, is highest (0.91) at +0.50 eV. It stays above half of that from −0.68 to +0.83 eV. Within 1.5 eV of the Fermi level it is lowest (0.21) at +1.00 eV.", "The rest of the states lies in shells that aren't named, such as most elements' outer s, or in no orbital, as between the atoms. At the Fermi level it is so large that the named shells are a poor description. Most metals' empty p shells aren't projected on, so their neighbours' counts and shares take in part of that weight."]}, "run_times": {"this_property": ["Our DFT code, r²SCAN single point with density of states, 2 runs (11 atoms, 8×8×8 k-mesh, 15×15×15 k-mesh for the density of states): 76 to 83 s each on 16 vCPUs (AMD EPYC).", "Of these, the runs added for the analysis of the shells (methods run: r²SCAN) used 20 vCPU-minutes.", "Of these, the runs added for the analysis of the Fermi level (methods run: r²SCAN) used 22 vCPU-minutes.", "A calculation may also rest on runs that weren't added for it."]}}